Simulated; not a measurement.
{"formula": "ScB2", "space_group": "P6/mmm", "property": "relaxed structure and ground state", "method": {"name": "B3LYP", "program": "dft", "in_general": "The crystal is relaxed with density functional theory in a plane-wave PAW code, using B3LYP, a hybrid functional that was fitted to molecules, with a fifth of exact exchange, with spin. DFT starts from a learned potential's guess (PET-MAD or PET-OMat) where that lies near the starting structure, and from the starting structure too where the guess goes far. A few collinear magnetic orders are tried wherever a moment survives, and the relaxation keeps the starting symmetry unless such an order lowers it. All this is at 0 K, for perfectly ordered crystals, without zero-point energy, spin–orbit coupling, a Hubbard U or long-range dispersion forces. Here r²SCAN relaxes each crystal first and searches its magnetic orders. B3LYP then relaxes it again on a coarser k-mesh, and its energy is corrected to the usual mesh by the change that r²SCAN shows between the two. In HSE06, where we tested it, that leaves an error of about 2 meV per atom in an insulator, and up to 20 in a metal. Where both functionals give a crystal no moments and a gap of over 0.15 eV, and r²SCAN shows that the coarser mesh displaces its structure, that is corrected in the same way."}, "notes": ["B3LYP began from r²SCAN's result, and ran on a coarser k-mesh. Its energy is corrected to the usual mesh by the change that r²SCAN shows between the two, which in a metal leaves it uncertain by 5 to 20 meV per atom."], "values": {"volume_Å3_per_atom": 10.12, "density_g_per_cm3": 3.64, "formation_energy_eV_per_atom": -0.865, "band_gap_eV": 0.0, "magnetic_order": "none"}, "structure": {"cell": {"a": 3.143, "c": 3.549}, "sites": [["Sc", "1a", 0, 0, 0], ["B", "2d", "1/3", "2/3", 0.5]], "relaxed_in": "B3LYP", "starting_structure": "a measured one from the Crystallography Open Database", "before_relaxation": {"space_group": "P6/mmm", "cell": {"a": 3.15, "c": 3.52}, "sites": [["Sc", "1a", 0, 0, 0], ["B", "2d", "1/3", "2/3", 0.5]]}}, "measured": ["Measured at an unlisted temperature: a = 3.150 Å and c = 3.520 Å (Inorganic Materials (USSR) 3, 1304, 1967; COD 1510831). The relaxed volume is 0.4% larger."], "notes_on_the_results": {"notes": ["Relaxed ScB₂: space group P6/mmm, 3 atoms in the primitive cell, 10.12 Å³ per atom, 3.64 g/cm³", "Neighbours: Sc has 12 B at 2.54 Å and 8 Sc (6 at 3.14 and 2 at 3.55 Å). B has 3 B at 1.81 Å and 6 Sc at 2.54 Å.", "Formation energy: −0.865 eV per atom, from hcp Sc (space group P6_3/mmc, ferromagnetic in the lowest state that our search found in B3LYP, unlike the real metal) and α-rhombohedral B (space group R-3m).", "Magnetism: no moments. No lower state with moments came from a search in r²SCAN.", "r²SCAN had relaxed the crystal to 10.05 Å³ per atom.", "Band gap (B3LYP): none, so it is a metal."]}, "run_times": {"this_calculation": ["r²SCAN single point, 6 runs (3 atoms): from 1 s (900 k-points) to 5 s (1,210 k-points, spin-polarised, light settings) on 4 vCPUs, summing to 17 s.", "r²SCAN relaxation, 2 runs (3 atoms, 5 steps): 9 s (1,584 k-points) and 18 s (8,379 k-points) on 4 vCPUs.", "B3LYP relaxation (3 atoms, 900 k-points, 5 steps): 1.8 min on 16 vCPUs (AMD EPYC).", "Together these used 31 vCPU-minutes."]}}